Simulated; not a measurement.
{"formula": "Mg3Pt2Ag", "space_group": "P4/mmm", "property": "orbital make-up of the electronic states", "method": {"name": "r²SCAN, with Löwdin's projections of the states", "program": "our DFT code", "known_error": "In our tests on 61 crystals, our DFT code and VASP agreed within 0.05 eV on a centre and 1 point on a share nine times in ten, but another choice of orbitals often changes a share by 10 to 60% of itself, and typically moves a centre by 0.1 eV, or by 0.3 for an early metal's d and 0.7 for a metal's p."}, "notes": ["Our DFT code projects the states on free atoms' orbitals, made orthogonal by Löwdin's method, and our own script averages over energy, so counts and shares are approximate.", "A shell's centre is the mean energy of the middle 80% of its filled states, over all its element's atoms, and its marks are the means around their 10% and 90% points. Its count includes its share of the bonds, so a formally empty shell has one too.", "Energies are from the Fermi level, and states are counted down to −12 eV. A shell may have gaps between its marks, so its centre is a mean and needn't be a level. Weight in a distant band can pull a mark far out, and the centre too.", "Densities of states are of both spins, and are converged to about 5%, except beside narrow peaks and in dips. Those at the Fermi level are averaged over about 0.1 eV, so beside a steep edge they take in its tail.", "These states are calculated without spin–orbit coupling, which would split Pt 5d."], "caution": "Some of these results are doubtful; see the notes after them.", "values": {"filled_shells": {"Pt 5d": {"electrons_per_atom": 9.4, "centre_eV": -3.49, "lower_mark_eV": -5.0, "upper_mark_eV": -2.1}, "Ag 4d": {"electrons_per_atom": 9.9, "centre_eV": -5.37, "lower_mark_eV": -6.1, "upper_mark_eV": -4.5}}, "states_at_the_fermi_level_per_eV_per_atom": 0.26, "mean_states_per_eV_per_atom_in_ranges_from_the_fermi_level": {"−1.5 to 0 eV": 0.26, "−0.3 to 0 eV": 0.25, "0 to 0.3 eV": 0.26, "0 to 1.5 eV": 0.29}, "shares_at_the_fermi_level_percent": {"Pt 5d": 20, "Ag 4d": 2, "the rest": 78}, "states_at_the_fermi_level_per_eV_per_atom_of_its_element": {"Pt 5d": 0.16, "Ag 4d": 0.031}}, "structure": {"cell": {"a": 3.031, "c": 10.663}, "sites": [["Mg", "1a", 0, 0, 0], ["Mg", "2g", 0, 0, 0.3148], ["Pt", "2h", 0.5, 0.5, 0.16], ["Ag", "1d", 0.5, 0.5, 0.5]], "relaxed_in": "r²SCAN", "starting_structure": "a calculated one from the Alexandria database"}, "ground_state": {"method": "r²SCAN", "program": "our DFT code", "energy_above_hull_meV_per_atom": 17, "magnetic_order": "none"}, "notes_on_the_results": {"notes": ["Within 1.5 eV of the Fermi level the density of states, per eV and atom and averaged over about 0.1 eV, is highest (0.34) at +0.45 eV. Within 1.5 eV of the Fermi level it is lowest (0.24) at −0.50 eV.", "The rest of the states lies in shells that aren't named, such as most elements' outer s, or in no orbital, as between the atoms. At the Fermi level it is so large that the named shells are a poor description. Most metals' empty p shells aren't projected on, so their neighbours' counts and shares take in part of that weight."]}, "run_times": {"this_property": ["Our DFT code, r²SCAN single point with density of states (6 atoms, 576 k-points, 3,388-point k-mesh for the density of states): 21 s on 4 vCPUs (AMD EPYC)."]}}